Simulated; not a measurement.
{"material": "amorphous La₂Si₂O₇", "defect": "B in place of Si", "method": "These results are calculated by density functional theory, in the hybrid HSE06 unless a key names another functional. The film is modelled by 6 periodic cells, with no surface, which were chosen from 8 for a low energy, a wide gap and few dangling bonds. First the learned potential PET-MAD-S 1.6 quenched them from the melt at about 70 K/ps, with springs to keep hot anions from pairing. r²SCAN then aged each by keeping whichever of over 100 local disturbances lowered it, and r²SCAN+rVV10 relaxed it to zero stress. Plain r²SCAN then relaxed its atoms once more. Each site is a random Si atom of a cell. The film only relaxes about the defect, and isn't melted or annealed with it, so an impurity that was there during growth may be bonded otherwise. Our plane-wave PAW DFT code relaxed each charge at fixed volume and spin, first in r²SCAN (500 eV) from distorted starts and from the neighbouring charges' structures, and then in HSE06 (450 eV) from the best of those, at Γ. Spin–orbit coupling and zero-point motion are left out. Charged cells have Kumagai and Oba's correction, and vertical levels that of Gake et al., both in our own code, with the film's dielectric constants from perturbation theory in r²SCAN, at Γ in one to three of its cells.", "known_error": "In our tests, mostly on vacancies, H and main-group guests in oxides and nitrides, a site's thermodynamic level in HSE06 moved by 0.05 eV in VASP at the same structures (root mean square), by 0.2 in a cell four times as large, and by 0.2 with 60% more starts, which moved a mean of six sites by 0.1. Most hardly moved, and a few by 1 eV or more. Those starts moved HSE06's vertical levels by 0.4 eV, and formation energies in both HSE06 and r²SCAN by 0.2, apart from two sites in Si₃N₄. Where we compared them, HSE06's gaps of such cells lay from about 1.5 eV under measured ones (SiO₂ and AlN) to about 1 over (Nb₂O₅), so whether a level near an edge is in a real film's gap isn't settled.", "check_against_measurements": "In HSE06, eleven vertical levels in amorphous oxides were 0.9 eV from measured absorption, photoemission and detrapping energies (root mean square), which misses our bar of 0.6, though an absorption also has the attraction that these leave out. The error in a change was 1.2 eV, against 2.1 for predicting none. HSE06's thermodynamic levels in two silicate glasses failed against redox potentials in melts: under 80% of pairs were in order, and changes were worse than predicting none. A melt compensates each charge and these cells don't, and the errors follow the defect's charge, by about 1 eV for each unit.", "definitions": "A level is the Fermi level at which two relaxed charges are equal in energy, whatever barrier lies between them. A vertical level keeps the atoms of its first charge, and has no attraction between electron and hole. Each method's edges are its own highest filled and lowest empty levels of the same cell with nothing added. They can be tail states, and they and the film's own traps can lie on the miscoordinated atoms that a fast quench leaves. U is the level at which a charge gains an electron less that at which it loses one. It is given only at sites where every carrier is on or beside the defect, and the spin on the B changes in both steps with no bond between anions made or broken, so its mean needn't be the difference of the mean levels. A carrier counts as spread if under about half of it lies in a sphere of 15 atoms' volume. So small a cell can't hold a shallow, hydrogen-like state. A state with no unpaired electron is spin-restricted. Each method has its own state of each charge, which is the lowest that it found, except that one with a spread carrier has to be 0.7 eV lower to count, and one with a carrier trapped elsewhere 0.5 eV. Charges that weren't tried can be lower, as the film itself can trap further carriers. A bond is any contact within 0.45 Å of the covalent radii's sum that no third atom bridges at over 80°. Formation energies have the Fermi level at the method's own valence edge, and exchange atoms with α-rhombohedral B and Si. They leave out what the glass itself gained, where undoing the defect shows a gain. If the B held all the change, its formal valence would be the charge plus 4. An atom's spin or share is that in its Voronoi cell.", "charges_tried": ["0", "−1"], "site": "1 of 6", "place_angstrom": [6.53, 7.95, 2.53], "bonds_of_the_Si_that_was_there_in_r2scan": "O at 1.62, O at 1.63, O at 1.64, O at 1.66 Å", "the_host_cells_atoms_by_number_of_bonds_in_r2scan": {"La": {"6": 1, "7": 9, "8": 8, "9": 2}, "O": {"2": 4, "3": 41, "4": 25}, "Si": {"4": 20}}, "structure_before_relaxing_made_from_the_r2scan_host": {"lattice_angstrom": [[11.653, -0.298, -0.091], [-0.302, 11.568, 0.179], [-0.093, 0.178, 11.72]], "positions_angstrom": {"La1": [3.05, 7.36, 1.51], "La2": [6.47, 0.7, 4.07], "La3": [3.47, 11.09, 6.94], "La4": [6.36, 5.7, 11.92], "La5": [8.95, 8.42, 9.09], "La6": [4.01, 3.7, 6.88], "La7": [3.03, 3.12, 10.58], "La8": [7.84, 4.84, 3.77], "La9": [9.63, 1.43, 6.59], "La10": [5.71, 7.01, 6.27], "La11": [9.17, 8.69, 0.76], "La12": [8.57, 8.97, 4.64], "La13": [1.83, 1.69, 4.44], "La14": [5.5, 8.92, 10.52], "La15": [0.8, 5.25, 5.15], "La16": [1.0, 9.19, 10.08], "La17": [8.25, 2.03, 0.75], "La18": [0.55, 9.43, 4.1], "La19": [9.4, 4.16, 9.6], "La20": [11.39, 0.55, 10.9], "O21": [3.84, 5.47, 2.42], "O22": [8.76, 4.33, 6.16], "O23": [4.44, 1.96, 8.68], "O24": [2.73, 4.1, 4.5], "O25": [10.22, 10.45, 3.8], "O26": [8.05, 2.73, 8.0], "O27": [0.82, 5.03, 11.79], "O28": [10.61, 6.12, 10.33], "O29": [3.31, 9.56, 11.32], "O30": [4.71, 10.83, 9.09], "O31": [1.0, 10.98, 5.93], "O32": [3.72, 4.87, 9.14], "O33": [5.69, 11.17, 6.44], "O34": [7.97, -0.02, 8.05], "O35": [0.23, 3.85, 2.39], "O36": [10.78, 2.97, 7.98], "O37": [6.52, 0.99, 10.16], "O38": [7.56, 9.22, 2.39], "O39": [1.23, 7.6, 6.42], "O40": [7.45, 6.61, 2.19], "O41": [8.63, 6.14, 8.18], "O42": [8.06, 11.12, 5.7], "O43": [10.46, 9.49, 10.63], "O44": [6.14, 7.95, 4.11], "O45": [10.28, 7.98, 2.83], "O46": [1.17, 2.32, 9.37], "O47": [5.41, 7.98, 1.34], "O48": [3.39, 6.13, 6.46], "O49": [8.51, 0.49, 2.81], "O50": [10.4, 10.99, 7.6], "O51": [1.55, 3.96, 7.16], "O52": [1.65, 11.4, 3.25], "O53": [1.45, 2.31, 0.5], "O54": [10.66, 6.03, 1.2], "O55": [1.34, 11.13, 11.65], "O56": [3.66, 11.09, 1.59], "O57": [4.09, 11.18, 4.22], "O58": [7.81, 4.11, 11.17], "O59": [0.66, 1.55, 6.87], "O60": [7.17, 2.53, 5.49], "O61": [6.12, 1.41, 1.72], "O62": [10.69, 6.03, 6.61], "O63": [3.95, 0.71, 10.83], "O64": [10.16, -0.5, 1.01], "O65": [0.85, 6.93, 3.27], "O66": [4.82, 3.41, 0.33], "O67": [7.3, 9.07, 7.2], "O68": [8.18, 6.73, 5.61], "O69": [11.04, 1.25, 2.76], "O70": [9.22, 3.16, 2.77], "O71": [10.53, 2.89, 11.73], "O72": [5.28, 4.91, 4.62], "O73": [1.35, 10.97, 8.48], "O74": [6.67, 3.88, 2.0], "O75": [4.08, 6.75, 11.0], "O76": [11.21, 8.07, 8.29], "O77": [10.62, 8.46, 5.73], "O78": [5.19, 7.18, 8.74], "O79": [3.65, 8.7, 6.68], "O80": [7.6, 7.63, 10.94], "O81": [2.58, 7.3, 8.74], "O82": [3.49, 1.66, 5.88], "O83": [9.09, 1.1, 10.24], "O84": [4.41, 2.93, 3.01], "O85": [7.55, 10.25, 10.46], "O86": [6.26, 4.59, 7.09], "O87": [11.2, 2.86, 4.73], "O88": [2.76, 9.1, 3.09], "O89": [10.27, 5.47, 3.82], "O90": [0.98, 7.61, 11.83], "Si91": [9.04, 5.86, 6.67], "Si92": [5.41, 2.85, 1.72], "Si93": [0.38, 3.47, 0.78], "Si94": [0.31, 11.45, 7.35], "Si95": [5.01, 0.74, 9.56], "Si96": [10.01, -0.03, 2.56], "Si97": [7.11, 10.66, 6.96], "Si98": [7.39, 3.51, 6.77], "Si99": [7.89, 0.19, 9.69], "Si100": [11.33, 7.54, 6.81], "Si101": [3.9, 6.44, 9.42], "Si102": [0.68, 2.85, 7.93], "Si103": [2.75, 7.46, 7.09], "Si104": [-0.1, 6.41, 11.7], "Si105": [10.93, 6.48, 2.76], "Si106": [3.11, 10.69, 3.06], "Si107": [4.08, 4.46, 3.64], "Si108": [2.93, 11.05, 11.85], "Si109": [10.71, 2.8, 3.18], "B110": [6.53, 7.95, 2.53]}}, "gap_in_hse06_ev": 6.17, "gap_in_r2scan_ev": 4.92, "levels": [{"charges": "0/−1", "above_valence_edge_in_hse06_ev": 1.41, "below_conduction_edge_in_hse06_ev": 4.75, "above_valence_edge_in_r2scan_ev": 0.67, "notes_on_hse06": ["Here the spin changes on the atoms beside the B, and hardly on the B itself."]}], "vertical_levels": [{"from_charge": "0", "to_charge": "−1", "above_valence_edge_in_hse06_ev": 3.12, "below_conduction_edge_in_hse06_ev": 3.04}, {"from_charge": "−1", "to_charge": "0", "above_valence_edge_in_hse06_ev": -0.14, "below_conduction_edge_in_hse06_ev": 6.3, "notes_on_hse06": ["Here it lies within the valence band."]}], "states_in_hse06": [{"charge": "0", "unpaired_electrons": 1, "carriers": "on or beside the defect", "lowest_of_the_charges_tried_at_fermi_levels": "below 1.41 eV", "formation_energy_in_r2scan_ev": 3.96, "bonds_of_the_added_B": "O at 1.38, O at 1.39, O at 1.39 Å", "atoms_with_most_spin": [{"atom": "O40", "spin": 0.89, "from_the_added_atom_angstrom": 2.5, "bonds": "La at 2.48, La at 2.49, La at 2.62 Å"}], "other_minima": [{"uncorrected_energy_over_this_in_hse06_ev": 0.06, "unpaired_electrons": 1}, {"uncorrected_energy_over_this_in_hse06_ev": 0.48, "unpaired_electrons": 1}], "unpaired_electrons_tried_in_either_method": [1], "starts": {"HSE06": 4, "r²SCAN": 11}, "largest_force_ev_per_angstrom": 0.022, "relaxed_positions_of_atoms_that_moved_over_0.15_angstrom": {"La1": [3.34, 7.42, 1.45], "La4": [6.48, 5.77, 11.74], "La5": [9.02, 8.56, 8.99], "La8": [7.85, 5.0, 3.71], "La10": [5.64, 6.85, 6.15], "La11": [8.93, 8.75, 0.69], "La14": [5.56, 8.93, 9.99], "O21": [3.53, 5.52, 2.57], "O23": [4.42, 2.09, 8.75], "O27": [1.0, 4.88, 11.87], "O28": [10.93, 5.99, 10.31], "O29": [3.52, 9.57, 11.25], "O30": [4.69, 10.96, 8.98], "O32": [3.58, 4.84, 9.19], "O33": [5.68, 11.34, 6.46], "O38": [7.37, 9.14, 2.45], "O40": [8.13, 6.49, 1.73], "O41": [8.76, 6.1, 8.29], "O42": [8.03, 10.9, 5.79], "O44": [6.46, 7.58, 3.94], "O45": [10.29, 8.05, 2.69], "O47": [5.79, 7.55, 1.6], "O53": [1.43, 2.17, 0.59], "O54": [10.88, 5.99, 1.19], "O57": [4.25, 11.05, 4.17], "O61": [6.2, 1.61, 1.77], "O65": [0.78, 6.99, 3.42], "O67": [6.97, 9.17, 7.61], "O68": [8.18, 6.88, 5.83], "O74": [6.61, 4.13, 2.0], "O75": [4.26, 6.82, 10.91], "O78": [5.18, 6.98, 8.55], "O80": [7.58, 7.71, 10.71], "O90": [1.25, 7.48, 11.82], "Si92": [5.44, 3.02, 1.71], "Si104": [0.15, 6.31, 11.73], "B110": [6.5, 8.08, 2.65]}}, {"charge": "−1", "unpaired_electrons": 0, "lowest_of_the_charges_tried_at_fermi_levels": "above 1.41 eV", "formation_energy_in_r2scan_ev": 4.63, "correction_included_in_hse06_ev": 0.17, "bonds_of_the_added_B": "O at 1.37, O at 1.39, O at 1.39 Å", "other_minima": [{"uncorrected_energy_over_this_in_hse06_ev": 0.13, "unpaired_electrons": 0}], "unpaired_electrons_tried_in_either_method": [0], "starts": {"HSE06": 2, "r²SCAN": 10}, "largest_force_ev_per_angstrom": 0.006, "relaxed_positions_of_atoms_that_moved_over_0.15_angstrom": {"La1": [3.27, 7.41, 1.58], "La4": [6.56, 5.8, 11.95], "La8": [8.1, 5.09, 3.55], "La10": [5.64, 6.89, 6.11], "La11": [8.98, 8.54, 0.86], "La14": [5.51, 8.94, 10.32], "La16": [0.94, 9.05, 10.13], "O25": [10.08, 10.24, 3.59], "O27": [1.13, 4.74, 11.79], "O28": [11.03, 5.89, 10.25], "O35": [0.36, 3.6, 2.4], "O38": [7.42, 9.2, 2.5], "O40": [8.11, 6.46, 1.81], "O43": [10.42, 9.34, 10.7], "O44": [6.22, 7.86, 3.98], "O45": [10.59, 7.91, 2.52], "O47": [5.62, 7.92, 1.59], "O53": [1.47, 2.04, 0.5], "O54": [11.08, 5.74, 1.16], "O55": [1.34, 10.98, 11.6], "O64": [10.1, -0.28, 0.98], "O65": [1.07, 6.91, 3.3], "O69": [10.98, 1.12, 3.08], "O75": [4.28, 6.84, 10.95], "O78": [5.19, 7.17, 8.59], "O89": [10.48, 5.49, 3.74], "O90": [1.34, 7.37, 11.74], "Si93": [0.49, 3.27, 0.8], "Si104": [0.28, 6.17, 11.65], "Si105": [11.2, 6.41, 2.63], "B110": [6.38, 8.29, 2.67]}}]}